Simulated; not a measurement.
{"formula": "YWO4", "space_group": "Cmmm", "property": "phonon spectrum", "method": {"name": "harmonic phonons by finite displacements in r²SCAN+U", "program": "Our DFT code for the forces and phonopy 4.13 for the interpolation, with our own scripts for the force constants and sums", "known_error": "In our tests of r²SCAN, 11 of 136 crystals with a measured structure had an imaginary mode, and in 7 crystals whose lowest mode was at 20i to 73i cm⁻¹, VASP's lay within 9 cm⁻¹ of it."}, "notes": ["The force constants are from frozen waves at 9 distinct wavevectors, on a superlattice that is at least 13 Å across.", "In its magnetic state the force constants repeat in a cell 2 times the primitive one, in which modes are counted.", "The LO–TO splitting is from Born charges and ε∞ found by perturbation theory in our DFT code with PBEsol+U, on the crystal as relaxed in PBEsol+U, with a U of 6.2 eV on W, so the longitudinal modes and the highest frequency are less sure than the rest.", "The modes are counted in a larger cell than the crystal's primitive one, and each wave holds several of the crystal's own. So Γ, the zone's boundary and a wave that doubles the cell are here the larger cell's, and no frequency counts as the crystal's value at one of those.", "A negative frequency is an imaginary one.", "Wavevectors q are in the reciprocal axes of the conventional cell.", "The values leave out spin–orbit coupling.", "The remaining notes are on the crystal's structure and ground state.", "The gap in r²SCAN+U may be too narrow, but a U on Mo or W can also open a gap in a crystal that is really a metal.", "The magnetic orders were compared without spin–orbit coupling, which is strong on W, and can change which is lowest.", "r²SCAN+U can choose the wrong magnetic order, or give one to a crystal that really has none.", "A U can give moments to a compound with one d electron that really has none, as it does the metal SrVO₃, and VO₂, whose ions really pair."], "caution": "Some of these results are doubtful; see the notes after them.", "values": {"has_imaginary_modes": true, "most_imaginary_frequency_cm-1": -46, "most_imaginary_at": "q = (0, 0, 1/2), in the larger cell", "highest_frequency_cm-1": 857, "dispersion_in_the_larger_cell_cm-1": {"(ζ, 0, 0)": {"ζ = 0": [0, 0, 0, 37, 49, 52, 60, 79, 105, 171, 184, 190, 193, 231, 262, 271, 294, 297, 332, 354, 381, 389, 442, 455, 456, 457, 473, 485, 488, 489, 522, 615, 695, 829, 831, 856], "ζ = 1/4*": [25, 33, 37, 49, 91, 93, 103, 104, 112, 156, 190, 192, 201, 239, 250, 273, 281, 293, 343, 355, 375, 381, 432, 440, 465, 467, 476, 485, 486, 487, 562, 611, 715, 818, 841, 857], "ζ = 1/2": [37, 37, 42, 42, 122, 122, 131, 131, 140, 140, 193, 193, 216, 216, 259, 259, 283, 283, 360, 360, 366, 366, 428, 428, 471, 471, 481, 481, 486, 486, 600, 600, 777, 777, 853, 853]}, "(0, ζ, 0)": {"ζ = 0": [0, 0, 0, 37, 49, 52, 60, 79, 105, 171, 181, 184, 193, 230, 271, 274, 294, 297, 324, 332, 381, 389, 442, 455, 456, 457, 485, 488, 489, 522, 528, 615, 646, 695, 829, 856], "ζ = 1/4*": [24, 31, 36, 47, 64, 76, 78, 97, 113, 158, 176, 184, 195, 217, 279, 282, 292, 294, 326, 331, 382, 387, 444, 455, 456, 458, 478, 490, 511, 523, 527, 598, 657, 691, 832, 851], "ζ = 1/2": [36, 36, 40, 40, 71, 71, 127, 127, 133, 134, 181, 181, 192, 192, 289, 289, 291, 291, 329, 329, 384, 384, 451, 451, 456, 456, 483, 483, 525, 525, 557, 557, 677, 677, 842, 842]}, "(0, 0, ζ)": {"ζ = 0": [0, 0, 0, 37, 49, 52, 79, 103, 105, 171, 181, 184, 190, 193, 231, 294, 297, 324, 332, 381, 389, 442, 455, 456, 457, 473, 485, 488, 489, 522, 528, 615, 635, 695, 829, 856], "ζ = 1/4*": [61, 70, 78, 79, 158, 162, 164, 166, 176, 182, 186, 187, 200, 214, 214, 260, 304, 305, 338, 350, 403, 409, 413, 449, 459, 464, 473, 493, 502, 554, 554, 613, 624, 679, 794, 813], "ζ = 1/2": [-46, -43, 53, 91, 105, 143, 163, 178, 184, 193, 228, 250, 252, 257, 262, 267, 271, 282, 295, 297, 358, 405, 459, 463, 479, 479, 480, 481, 522, 547, 571, 574, 648, 657, 756, 769]}}, "density_of_states": {"bin_width_cm-1": 50, "percent_of_modes": [1, 8, 11, 11, 8, 9, 6, 6, 6, 11, 6, 4, 3, 2, 1, 3, 3, 0], "percent_imaginary": 0.1}, "mean_frequency_cm-1": null, "zero_point_energy_meV_per_atom": null, "vibrational_entropy_J_per_K_mol_atoms": null, "isochoric_heat_capacity_J_per_K_mol_atoms": null}, "structure": {"cell": {"a": 6.79, "b": 6.983, "c": 3.308}, "sites": [["Y", "2a", 0, 0, 0], ["W", "2c", 0.5, 0, 0.5], ["O", "4h", 0.2215, 0, 0.5], ["O", "4i", 0, 0.3241, 0]], "relaxed_in": "r²SCAN+U (U = 3 eV on W)", "starting_structure": "a calculated one from the Alexandria database"}, "ground_state": {"method": "r²SCAN+U", "program": "our DFT code", "energy_above_hull_meV_per_atom": 74, "magnetic_order": "antiferromagnetic"}, "notes_on_the_results": {"notes": ["There are imaginary modes at 1 of the 9 wavevectors that were calculated. The lowest calculated mode is 46i cm⁻¹ at q = (0, 0, 1/2). It has 91% of its kinetic energy on O. O moves furthest. So the crystal would distort at 0 K, unless zero-point motion prevents it. Heat can make such a structure stable, which harmonic phonons can't show.", "At Γ the optical modes are at 37, 49, 52, 60, 79, 105, 171, 181, 184, 190, 193, 231, 271, 294, 297, 324, 332, 381, 389, 442, 455, 456, 457, 473, 485, 488, 489, 522, 528, 615, 695, 829 and 856 cm⁻¹. That is without the field of a longitudinal wave, which raises no mode above the highest.", "On the zone's boundary, where a wave doubles the cell, the lowest mode at each point is 46i cm⁻¹ at q = (0, 0, 1/2), 21 cm⁻¹ at q = (1/2, 1/2, 1/2), 28 cm⁻¹ at q = (0, 1/2, 1/2), 36 cm⁻¹ at q = (0, 1/2, 0), 37 cm⁻¹ at q = (1/2, 0, 0), 38 cm⁻¹ at q = (1/2, 1/2, 0) and 48 cm⁻¹ at q = (1/2, 0, 1/2).", "The sums over the modes don't count as values, since they need every mode to be real. With every imaginary mode, which is 0.1% of all, taken as a real one of the same size, the sums over the zone give a mean frequency of 348 cm⁻¹, a zero-point energy of 64.7 meV per atom, and at 298 K an entropy of 20.8 and a heat capacity of 19.2 J/(K·mol of atoms).", "The forces are those of its calculated antiferromagnetic order at 0 K.", "The dispersion's lines are in the reciprocal axes of the conventional cell, and run from Γ up to the wave that doubles the cell in which modes are counted, so each point also has the modes that are folded onto it. A point with * is interpolated, which is least sure for the lowest branches, and can make a real mode imaginary. At ζ = 0 the longitudinal modes have their shift for that direction.", "The remaining notes are on the crystal's structure and ground state.", "Another structure of this formula, one built by analogy in space group P2/c, lies 70 meV per atom below the crystal.", "A U works against bonds between atoms of Mo or W, and favours moments in their place. In this crystal, atoms of Mo or W have moments, and their polyhedra share edges or faces. Not all such neighbours really bond. But if these do, their moments, their couplings and the gap may be false, and a form with shorter bonds may be more stable. An oxide may also seem much more stable than it is: of 36 with such moments, the U lowered the energy above the hull in 28, and by over 100 meV per atom in 11."]}, "run_times": {"this_property": ["Our DFT code, r²SCAN+U single point, 72 runs (spin-polarised): from 26 s (24 atoms, 128 k-points) to 5.7 min (96 atoms, 32 k-points) on 16 vCPUs, summing to 2.6 h.", "Our DFT code, PBEsol+U single point, 5 runs (24 atoms, spin-polarised): from 6 s (16 k-points, light settings) to 34 s (140 k-points) on 4 vCPUs, summing to 85 s.", "Our DFT code, PBEsol+U search for the lowest filling of the orbitals, 2 runs (24 atoms, 18 k-points, spin-polarised, light settings): 10 to 94 s each on 4 vCPUs (Intel Xeon).", "Our DFT code, PBEsol+U relaxation (24 atoms, 36 k-points, spin-polarised, 6 steps): 40 s on 4 vCPUs (Intel Xeon Platinum 8259CL).", "Our DFT code, PBEsol+U single point with band energies, 3 runs (24 atoms, 140 k-points, spin-polarised): from 43 s (bands at 24 k-points) to 99 s (bands at 67 k-points) on 4 vCPUs (Intel Xeon), summing to 3.7 min.", "Our DFT code, PBEsol+U DFPT permittivity and Born charges with their ground state (24 atoms, 60 k-points, 240-point k-mesh for the field's response in a reduced basis, spin-polarised): 2.8 min on 16 vCPUs (AMD EPYC).", "phonopy, phonon spectrum and thermal properties from given force constants (12 atoms): 5 s on 4 vCPUs (AMD EPYC).", "phonopy, phonon density of states from given force constants (12 atoms): 3 s on 4 vCPUs (AMD EPYC).", "phonopy, phonon dispersion from given force constants (12 atoms): 2 s on 4 vCPUs (AMD EPYC).", "Together these used 42 vCPU-hours."]}}